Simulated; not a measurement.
{"formula": "Cs2SrCrI6", "space_group": "C2/m", "property": "band gap", "method": {"name": "HSE06, without phonons or spin–orbit coupling, but for the values that name the coupling", "program": "dft", "known_error": "In our tests on 44 magnetic insulators of 3d metals, HSE06 missed the measured gap, mostly an edge of absorption, by 0.7 eV on average, and was usually too wide."}, "notes": ["The least direct gap is taken within one spin.", "HSE06's band edges were sought on its k-mesh, at points where the ground state's bands lie at or near their edges, and where its own levels pointed to a narrower gap. So a place that symmetry doesn't fix is usually taken from those bands, and is only rough.", "That is with the moments along c, and is only an estimate, since a magnet's band edges may be other states in the two methods.", "Coordinates of k are in the reciprocal axes of the conventional cell.", "The remaining notes are on the crystal's structure and ground state.", "r²SCAN+U+rVV10 can choose the wrong magnetic order, or give one to a crystal that really has none.", "With a U, an order of the d orbitals can distort a crystal far more than it really does."], "caution": "The crystal's structure or ground state is in some doubt; see the notes after the results.", "values": {"band_gap_eV": 2.48, "gap_type": "indirect", "valence_top_at": "zone-boundary point k = (0, 0, 0.5)", "conduction_bottom_at": "near k = (0, 0.49, 0.5)", "least_direct_gap_eV": 2.57, "least_direct_gap_at": "near k = (0, 0.4, 0.5)", "band_gap_with_spin_orbit_eV": 2.44, "sizes_of_the_largest_moments_within_atomic_spheres_μB": {"Cr": 3.74}}, "structure": {"cell": {"a": 14.343, "b": 8.11, "c": 7.676, "beta": 97.41}, "sites": [["Cs", "4i", 0.3275, 0, 0.2676], ["Sr", "2a", 0, 0, 0], ["Cr", "2c", 0, 0, 0.5], ["I", "4i", 0.1834, 0, 0.8025], ["I", "8j", 0.0827, 0.2454, 0.3147]], "relaxed_in": "r²SCAN+U+rVV10 (U = 1 eV on Cr)", "starting_structure": "a calculated one from the Alexandria database"}, "ground_state": {"method": "r²SCAN+U+rVV10", "program": "dft", "energy_above_hull_meV_per_atom": 26, "band_gap_eV": 1.18, "band_gap_with_spin_orbit_eV": 1.14, "magnetic_order": "ferromagnetic", "kind_of_order_is_decided_in_this_method": false}, "notes_on_the_results": {"notes": ["Both edges belong to the majority spin.", "The gap with spin–orbit coupling is HSE06's, less the 0.04 eV that the coupling takes from the gap in r²SCAN+U+rVV10 on this structure.", "The remaining notes are on the crystal's structure and ground state.", "The crystal's relaxation moved far from the starting structure.", "The crystal's relaxation began in space group P-3m1 with 10 atoms in the primitive cell, and didn't keep that symmetry.", "The magnetic order is undecided, since the lowest states are too close to rank with confidence."]}, "run_times": {"this_property": ["HSE06 single point with band energies (10 atoms, 18 k-points, bands at 6 k-points, spin-polarised): 73 s on 16 vCPUs (Intel Xeon)."]}}